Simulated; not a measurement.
{"formula": "C12H12Br2CdN2O2", "space_group": "P-1", "property": "point defect", "of": {"defect": "O vacancy"}, "method": {"name": "DD-RSH-CAM supercell at one k-point, with the atoms held where r²SCAN+rVV10 left them after a search in PBEsol, and corrected for its size", "program": "VASP 6.6.1, with our DFT code for the band gap and the permittivities, and pydefect 0.10.1 for the correction", "known_error": "Seven anion vacancies' levels were 0.2 eV from measured ones on average."}, "notes": ["Charges from +2 to −2 were calculated, in a supercell of 124 atoms whose images lie 10.7 Å apart. There, at one mean-value k-point, away from Γ, VASP relaxed 13 defect structures with PBEsol, and then, with r²SCAN+rVV10, the best at each charge that the defect held. A relaxation stops, often at its first step in the second functional, once it is predicted to gain under 4 meV more in the first or 8 meV in the second, and that gain is counted. One that runs out of steps may have up to 50 meV left. The size correction (after Kumagai and Oba) uses a static permittivity of 4.1 to 5.9 by axis.", "Only the nearest neighbours are listed, so longer bonds may be left out.", "In our tests on nine oxides of Zn, Cd or main-group metals, DD-RSH-CAM's gap was always wider than the measured one, by 0.7 eV on average. So this gap may be too wide, and levels may lie nearer one edge or both than is given.", "The remaining notes are on the crystal's structure and ground state.", "The gap in r²SCAN+rVV10 is typically 20 to 30% too narrow, by our tests."], "caution": "Some of these results are doubtful; see the notes after them.", "values": {"host_band_gap_eV": 4.72, "stable_charges": [0], "transition_levels": []}, "structure": {"cell": {"a": 4.011, "b": 7.966, "c": 9.972, "alpha": 83.56, "beta": 83.28, "gamma": 84.32}, "sites": [["N", "2i", 0.0224, 0.2136, 0.7972], ["H", "2i", 0.0359, 0.6003, 0.0653], ["H", "2i", 0.0717, 0.909, 0.6873], ["H", "2i", 0.1689, 0.4154, 0.332], ["H", "2i", 0.1951, 0.5907, 0.7535], ["H", "2i", 0.3896, 0.6125, 0.1505], ["H", "2i", 0.3374, 0.7063, 0.5263], ["Cd", "1a", 0, 0, 0], ["C", "2i", 0.0242, 0.508, 0.7216], ["C", "2i", 0.1151, 0.6182, 0.1634], ["C", "2i", 0.1921, 0.2382, 0.6802], ["C", "2i", 0.264, 0.9472, 0.6072], ["C", "2i", 0.3555, 0.1132, 0.5914], ["C", "2i", 0.409, 0.8349, 0.5164], ["O", "2i", 0.2161, 0.4004, 0.6263], ["Br", "2i", 0.4208, 0.188, 0.1024]], "relaxed_in": "r²SCAN+rVV10", "starting_structure": "a measured one from the Crystallography Open Database"}, "ground_state": {"method": "r²SCAN+rVV10", "program": "our DFT code", "energy_above_hull_meV_per_atom": 217, "magnetic_order": "none"}, "notes_on_the_results": {"notes": ["VASP then ran DD-RSH-CAM on one of the defect's structures and on the perfect cell, with the atoms held. Those are the states that were stable in r²SCAN or might become so, and the hybrid hasn't tested any other charge. The valence-band top is the perfect cell's highest level, moved by r²SCAN's step from its k-point to the true top, and the gap of 4.7 eV is DD-RSH-CAM's by our DFT code. DD-RSH-CAM's share of exact exchange falls from 100% at short range to 30% at long range, which is the inverse of the crystal's electronic permittivity, and is half way between at 0.4 Å.", "The defect is neutral at every Fermi level, with no level found in the gap. No positive state was found to be stable in the gap. No negative state was found to be stable in the gap.", "Counting from the valence-band top, the study from r²SCAN+rVV10's energies, in HSE06's gap of 3.5 eV, has no level in the gap.", "At a charge of 0, one H atom nearby moves 1.3 Å towards the site, and then has 1 C at 1.09 Å, while one other H atom moves 1.2 Å towards the site, and two C have formed a bond of 1.50 Å.", "At a charge of 0, DD-RSH-CAM leaves a force of 1.0 eV/Å, net of any in the perfect cell, on an atom, so that state might gain up to some tenths of an eV by relaxing."]}, "run_times": {"this_property": ["Our DFT code, r²SCAN DFPT permittivity and Born charges with their ground state (31 atoms, 56 k-points, further k-points of its own for the field's response): 19 s on 16 vCPUs (AMD EPYC).", "Our DFT code, RPA@r²SCAN dielectric matrix at one q-point with its ground state (31 atoms, 2 k-points, 1,307 empty bands, 150 eV screening cutoff): 36 s on 16 vCPUs (Intel Xeon).", "Our DFT code, DD-RSH-CAM single point (31 atoms, 36 k-points): 3.0 min on 16 vCPUs (Intel Xeon).", "Our DFT code, DD-RSH-CAM's screened stand-in single point with band energies (31 atoms, 36 k-points, bands at 2 k-points): 3.9 min on 16 vCPUs (Intel Xeon).", "Our DFT code, r²SCAN single point, 2 runs (31 atoms): 7 s (36 k-points) and 19 s (144 k-points) on 16 vCPUs (AMD EPYC).", "Our DFT code, r²SCAN single point with band energies, 3 runs (31 atoms, 36 k-points): from 6 s (bands at 15 k-points) to 15 s (bands at 114 k-points) on 16 vCPUs (AMD EPYC), summing to 30 s.", "Our DFT code, HSE06 single point with band energies (31 atoms, 36 k-points, bands at 2 k-points): 3.4 min on 16 vCPUs (AMD EPYC).", "Our DFT code, r²SCAN single point with band energies (31 atoms, 64 k-points, bands at 4 k-points): 8 s on 16 vCPUs (AMD EPYC).", "Our DFT code, r²SCAN DFPT Γ-point phonons, permittivity and Born charges with their ground state (31 atoms, 56 k-points, further k-points of its own for the field's response): 85 s on 16 vCPUs (AMD EPYC).", "pydefect, finite-size charge corrections, 10 runs: 2 to 3 s each on 4 vCPUs (AMD EPYC), summing to 23 s.", "Its runs, timed or not, include those on the perfect crystal, and the semilocal search for the defect's structures."]}}